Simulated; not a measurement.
{"series": "Knocking atoms off bare amorphous HfO₂, then modified (added HF: 3 in the cell, or 2.5 per nm²), along the normal", "what_changes": "the kicked atoms", "about": "These values are gathered from the members' own records, and the series may have further members that aren't given here. A pair of members is compared in the methods that have both. The methods disagree on it if two put it in opposite orders, each by more than any stated margin, and it's otherwise too close to tell if one is within that margin. Signs are counted likewise. A percentage is null where the mean size is within the margin. Agreement between methods doesn't show that they're right.", "quantities": [{"quantity": "the least kick that takes it off, in eV", "methods_and_checks": ["Molecular dynamics in r²SCAN in VASP, on few k-points, with each threshold found to within 3%. Where surfaces are compared, each has one site, chosen for its few bonds to the host, and beside a foreign atom if any is. It needn't be the easiest site. A group's atoms all get the same velocity, and the threshold for a recoil of just one of them could be quite different. A sample was searched again in other functionals. Three thresholds in r²SCAN were checked against electron-beam damage. A threshold's largest part is the energy to free an atom, which was checked by 24 elements' cohesive energies, without zero-point or spin–orbit terms. In r²SCAN those are a mean of 0.36 eV (6%) off, and the differences between elements 0.51 eV (25%), of which 94% have the right sign. The three thresholds meet the marks that were set beforehand, and those differences miss theirs, of 20%. Neither check has a surface of this sort, so it's unchecked."], "members": [{"member": "Hf from atom 82, with 7 bonds to F and O", "note": "HfF(OH)₃ leaves. Its own record lists doubts.", "r²SCAN": 13.8}, {"member": "HfF from atom 63, with 5 bonds to F and O", "note": "HfF₃O leaves. Its own record lists doubts.", "r²SCAN": 16.2}, {"member": "HfF₃ from atom 63, with 5 bonds to Hf and O", "note": "After a weaker kick it comes back while moving fast sideways, and might then bounce off.", "r²SCAN": 16.5}, {"member": "OH from atom 80, with 3 bonds to Hf", "r²SCAN": 8.2}]}, {"quantity": "the frozen removal energy, in eV", "methods_and_checks": ["In VASP, on few k-points. The energy to take the kicked atoms far away with every atom frozen, theirs and the slab's, as single points on the r²SCAN structure. The slab and the free atoms are each neutral, and each the lowest that a few starting spins led to. The other methods start from r²SCAN's electronic states, and only rVV10 has long-range dispersion. Nothing relaxes, so it's more than a desorption energy. It can't be measured."], "members": [{"member": "Hf from atom 82, with 7 bonds to F and O", "note": "Its own record lists doubts.", "r²SCAN": 25.39, "r²SCAN+rVV10": 25.69, "PBEsol": 25.32, "RPBE": 22.85, "HSE06": 25.48}, {"member": "HfF from atom 63, with 5 bonds to F and O", "note": "Its own record lists doubts.", "r²SCAN": 19.72, "r²SCAN+rVV10": 20.0, "PBEsol": 19.61, "RPBE": 17.57, "HSE06": 19.88}, {"member": "HfF₃ from atom 63, with 5 bonds to Hf and O", "r²SCAN": 13.39, "r²SCAN+rVV10": 13.78, "PBEsol": 12.94, "RPBE": 11.01, "HSE06": 13.27}, {"member": "OH from atom 80, with 3 bonds to Hf", "r²SCAN": 6.33, "r²SCAN+rVV10": 6.44, "PBEsol": 6.5, "RPBE": 5.64, "HSE06": 6.15}], "agreement": {"margin": 0.1, "all methods": {"on_each_member's_sign": {"agree": 4, "disagree": 0}, "on_each_pair's_order": {"agree": 6, "disagree": 0}}, "r²SCAN+rVV10 against r²SCAN": {"on_each_member's_sign": {"agree": 4, "disagree": 0}, "on_each_pair's_order": {"agree": 6, "disagree": 0}, "mean_difference": 0.27, "mean_absolute_difference_as_percent_of_the_mean_size": 1.7, "mean_absolute_difference_in_changes_between_members_as_percent_of_their_mean_size": 1.4}, "PBEsol against r²SCAN": {"on_each_member's_sign": {"agree": 4, "disagree": 0}, "on_each_pair's_order": {"agree": 6, "disagree": 0}, "mean_difference": -0.115, "mean_absolute_difference_as_percent_of_the_mean_size": 1.2, "mean_absolute_difference_in_changes_between_members_as_percent_of_their_mean_size": 3.0}, "RPBE against r²SCAN": {"on_each_member's_sign": {"agree": 4, "disagree": 0}, "on_each_pair's_order": {"agree": 6, "disagree": 0}, "mean_difference": -1.94, "mean_absolute_difference_as_percent_of_the_mean_size": 12.0, "mean_absolute_difference_in_changes_between_members_as_percent_of_their_mean_size": 9.1}, "HSE06 against r²SCAN": {"on_each_member's_sign": {"agree": 4, "disagree": 0}, "on_each_pair's_order": {"agree": 6, "disagree": 0}, "mean_difference": -0.0125, "mean_absolute_difference_as_percent_of_the_mean_size": 0.8, "mean_absolute_difference_in_changes_between_members_as_percent_of_their_mean_size": 1.9}}}]}